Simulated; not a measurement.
{"formula": "LaScSb", "space_group": "I4/mmm", "property": "relaxed structure and formation energy", "method": {"name": "r²SCAN+rVV10", "program": "dft", "known_error": "On compounds with a large volume per atom in our tests, it missed measured formation enthalpies by 0.06 eV per atom and volumes by 1.7% on average. Its competing phases and elements may have used any of our builds. Put on one zero, their energies agreed within 0.13 meV per atom in nine of ten, but about one magnetic run in fifty ended in another state."}, "notes": ["A learned potential took the relaxation's first steps, and DFT finished it. No distortion of lower symmetry was looked for, except any that an order of spins or orbitals brings, so the crystal may be unstable against one.", "The hull is built from a list of measured and predicted phases of these elements, in the same method. Most of those were relaxed by a learned potential and then loosely by DFT, which in a few left the potential's cell as it was.", "In our tests the cohesive energies of 22 transition metals missed by 0.4 eV per atom on average, and a compound carries its elements' errors in proportion.", "The states at the Fermi level are averaged over about 0.1 eV.", "The formation energy is relative to double hcp La, hcp Sc (ferromagnetic in r²SCAN+rVV10, unlike the real metal; the moments lower that metal by about 40 meV per Sc atom) and rhombohedral Sb.", "r²SCAN+rVV10 can give a metal moments that are too large, or that the real one lacks, and can choose the wrong order."], "caution": "Some of these results are doubtful; see the notes after them.", "values": {"formation_energy_eV_per_atom": -1.047, "energy_above_hull_meV_per_atom": 0, "cohesive_energy_eV_per_atom": 4.79, "band_gap_eV": 0.0, "states_at_fermi_level_per_eV_per_atom": 0.7, "unenhanced_sommerfeld_coefficient_mJ_per_K2_per_mol_of_atoms": 1.64, "density_g_per_cm3": 5.91, "volume_Å3_per_atom": 28.64, "magnetic_order": "ferromagnetic", "kind_of_order_is_decided_in_this_method": true, "net_moment_μB_per_formula_unit": 1.79, "formation_energy_with_spin_orbit_eV_per_atom": -1.048, "band_gap_with_spin_orbit_eV": 0.0, "states_at_fermi_level_with_spin_orbit_per_eV_per_atom": 0.71, "dimensions_of_bonding": 3, "is_polar": false, "nearest_neighbours_Å": {"Sc–Sb": 3.06, "La–Sb": 3.3}, "neighbours": {"La": "5 Sb (4 at 3.30 and 1 at 3.44 Å), 4 Sc at 3.76 Å and 4 La at 4.04 Å", "Sc": "4 Sb at 3.06 Å, 4 Sc at 3.17 Å and 4 La at 3.76 Å", "Sb": "4 Sc at 3.06 Å and 5 La (4 at 3.30 and 1 at 3.44 Å)"}, "lowest_mixture_of_other_formulas": [{"formula": "LaSb", "space_group": "Fm-3m", "share_of_atoms": 0.667, "formation_energy_eV_per_atom": -1.52, "structure_is_from": "the Materials Project"}, {"formula": "Sc", "share_of_atoms": 0.333}], "energy_above_that_mixture_meV_per_atom": -34}, "structure": {"cell": {"a": 4.483, "c": 17.101}, "sites": [["La", "4e", 0, 0, 0.1767], ["Sc", "4c", 0, 0.5, 0], ["Sb", "4e", 0, 0, 0.3778]], "relaxed_in": "r²SCAN+rVV10", "before_relaxation": {"source": "a calculated one from the Materials Project", "space_group": "I4/mmm", "cell": {"a": 4.555, "c": 16.745}, "sites": [["La", "4e", 0, 0, 0.1747], ["Sc", "4c", 0, 0.5, 0], ["Sb", "4e", 0, 0, 0.3763]]}}, "notes_on_the_results": {"notes": ["The values with spin–orbit coupling rest on a further run, with no atom moved and the spins started along c. All the others leave it out. The coupling's change in the states at the Fermi level is only rough, above all near a band's edge, since its tetrahedra aren't corrected for the bands' curvature.", "Spin–orbit coupling's changes are from two runs, with it and without it. The run with it is a repeat from larger moments, since a first one ended in another state. The run without it has the ground state's energy to within 3 meV per atom, and no repeat with it ended clearly lower, though a few starts can't rule out a lower state. The first runs, with the coupling and without it, were on the DFT code, and the repeats on 0.2.0.", "Learned potentials relaxed some other structures of this formula and put them higher, and DFT didn't calculate them, so one may still be lower. The nearest is in space group P4/nmm, and is estimated to lie about 15 meV per atom higher.", "The relaxed crystal is itself among the listed phases, one from the Materials Project, and the Materials Project or the COD lists a sample in its space group."]}, "run_times": {"relaxation_and_ground_state": ["r²SCAN+rVV10 single point, 6 runs (6 atoms): from 9 s (243 k-points, light settings) to 29 s (512 k-points, spin-polarised) on 4 vCPUs (AMD EPYC), summing to 95 s.", "r²SCAN+rVV10 single point, 10 runs (spin-polarised): from 6 s (12 atoms, 144 k-points, light settings) to 87 s (24 atoms, 128 k-points) on 16 vCPUs (AMD EPYC), summing to 3.7 min.", "r²SCAN+rVV10 relaxation, 4 runs (spin-polarised, 5 steps): from 13 s (6 atoms, 243 k-points) to 97 s (24 atoms, 72 k-points) on 16 vCPUs (AMD EPYC), summing to 2.6 min.", "r²SCAN+rVV10 single point, 2 runs (6 atoms, 243 k-points, spin-polarised, light settings): 1.8 to 2.4 min each on 4 vCPUs (AMD EPYC).", "r²SCAN+rVV10 single point with band energies (6 atoms, 512 k-points, bands at 157 k-points, spin-polarised): 13 s on 16 vCPUs (AMD EPYC).", "r²SCAN+rVV10 single point with density of states (6 atoms, 147 k-points, 1,176-point k-mesh for the density of states, spin-polarised): 10 s on 16 vCPUs (AMD EPYC).", "r²SCAN+rVV10+SOC single point with density of states (6 atoms, 147 k-points, 1,176-point k-mesh for the density of states): 67 s on 16 vCPUs (AMD EPYC).", "r²SCAN+rVV10+SOC single point with density of states, 2 runs (6 atoms, 147 k-points, 1,176-point k-mesh for the density of states): 3.4 to 6.4 min each on 4 vCPUs (Intel Xeon).", "r²SCAN+rVV10 single point with density of states, 2 runs (6 atoms, 147 k-points, 1,176-point k-mesh for the density of states, spin-polarised): 67 to 99 s each on 4 vCPUs (Intel Xeon).", "Together these used 3.3 vCPU-hours."]}}